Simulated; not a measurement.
{"formula": "SrSc4Zn5", "space_group": "P4/mmm", "property": "electric field gradients and quadrupole couplings", "method": {"name": "r²SCAN", "program": "dft", "known_error": "In our tests on 74 crystals, 83 quadrupole couplings of various elements lay typically 10% from the measured ones, and within 25% four times in five, though small ones can be far off."}, "notes": ["The gradients are for atoms at rest. Vzz is the tensor's principal value of largest size. A coupling is the size of eQVzz/h, for the isotope's tabulated quadrupole moment Q (Stone, IAEA, INDC(NDS)-0833, 2021). A site's number counts its element's sites in the structure's order."], "caution": "Some of these results are doubtful; see the notes after them.", "values": {"sites": {"Sr": {"Vzz_1e21_V_per_m2": -8.6, "asymmetry": 0.0, "isotope": "87Sr", "quadrupole_coupling_size_MHz": 63.4, "highest_NQR_line_MHz": 10.6}, "Sc1": {"Vzz_1e21_V_per_m2": 1.59, "asymmetry": 0.0, "Vzz_axis": "along c", "isotope": "45Sc", "quadrupole_coupling_size_MHz": 8.44, "highest_NQR_line_MHz": 1.81}, "Sc2": {"Vzz_1e21_V_per_m2": 0.06, "asymmetry": 0.0, "Vzz_axis": "along c (towards a neighbouring Sc)", "isotope": "45Sc", "quadrupole_coupling_size_MHz": 0.327, "highest_NQR_line_MHz": 0.07}, "Zn1": {"Vzz_1e21_V_per_m2": 0.64, "asymmetry": 0.0, "isotope": "67Zn", "quadrupole_coupling_size_MHz": 1.88, "highest_NQR_line_MHz": 0.563}, "Zn2": {"Vzz_1e21_V_per_m2": -0.57, "asymmetry": 0.0, "isotope": "67Zn", "quadrupole_coupling_size_MHz": 1.69, "highest_NQR_line_MHz": 0.507}, "Zn3": {"Vzz_1e21_V_per_m2": -0.51, "asymmetry": 0.0, "isotope": "67Zn", "quadrupole_coupling_size_MHz": 1.5, "highest_NQR_line_MHz": 0.451}}}, "structure": {"cell": {"a": 3.422, "c": 17.175}, "sites": [["Sr", "1a", 0, 0, 0], ["Sc", "2g", 0, 0, 0.2164], ["Sc", "2g", 0, 0, 0.4059], ["Zn", "1d", 0.5, 0.5, 0.5], ["Zn", "2h", 0.5, 0.5, 0.1315], ["Zn", "2h", 0.5, 0.5, 0.3102]], "relaxed_in": "r²SCAN", "starting_structure": "a guess, made by putting other elements into a structure that a learned potential had relaxed, and scaling its cell"}, "ground_state": {"method": "r²SCAN", "program": "dft", "energy_above_hull_meV_per_atom": 43, "magnetic_order": "none"}, "notes_on_the_results": {"notes": ["At Sc2, a coarser mesh of k-points changes the gradient by 15%.", "At Sr, Zn1, Zn2 and Zn3, a coarser mesh of k-points may change the gradient by up to a quarter, or by 0.04 × 10²¹ V/m² where it is small."]}, "run_times": {"this_property": ["r²SCAN single point with electric field gradients, 2 runs (10 atoms): 11 s (1,014 k-points) and 15 s (1,944 k-points) on 16 vCPUs (AMD EPYC)."]}}